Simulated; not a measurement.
{"formula": "BaYCo4O7", "space_group": "Cmc2_1", "property": "magnetic ground state among collinear orders", "method": {"name": "r²SCAN+U (U = 2.3 eV on Co)", "program": "dft", "known_error": "On oxides and halides with a U in our tests, it told rightly whether a magnet has a net moment or is an antiferromagnet in 158 of 184, missed measured ordered moments by 0.3 μB on average, and gave an order to 10 of 11 that really have none. Its competing phases and elements may have used one too. Put on one zero, their energies agreed within 0.13 meV per atom in nine of ten, but about one magnetic run in fifty ended in another state."}, "notes": ["The moments are spins alone, and a site's is that within a sphere whose radius is about 0.4 of its atom's shortest bond.", "A label such as Co2 counts that element's sites, in the structure's order.", "In our tests on oxides, the gap in r²SCAN with a U missed measured ones by 0.5 eV on average, and was about as often too wide as too narrow.", "With a U, an order of the d orbitals can distort a crystal far more than it really does."], "caution": "Some of these results are doubtful; see the notes after them.", "structure": {"cell": {"a": 6.335, "b": 10.946, "c": 10.29}, "sites": [["Ba", "4a", 0, 0.1832, 0], ["Y", "4a", 0, 0.1534, 0.3687], ["Co", "4a", 0, 0.3411, 0.6764], ["Co", "4a", 0, 0.4985, 0.4387], ["Co", "8b", 0.2457, 0.098, 0.6917], ["O", "4a", 0, 0.0327, 0.7811], ["O", "4a", 0, 0.3354, 0.4851], ["O", "4a", 0, 0.4923, 0.2555], ["O", "8b", 0.2299, 0.4118, 0.0014], ["O", "8b", 0.2351, 0.2286, 0.2298]], "relaxed_in": "r²SCAN+U (U = 2.3 eV on Co)", "starting_structure": "a measured one from the Crystallography Open Database"}, "values": {"magnetic_order": "antiferromagnetic", "kind_of_order_is_decided_in_this_method": true, "net_moment_μB_per_formula_unit": 0.0, "site_moments_μB": {"Co2": [2.77, -2.77], "Co3": [2.42, -2.42], "Co1": [2.38, -2.38], "O4": [0.13, -0.13], "O2": [0.14, -0.14], "O1": [0.11, -0.11]}, "list_of_orders": [{"order": "the ground state's order (spins opposed in all of the Co1–Co2 pairs at 2.92 Å, none of the Co3–Co3 pairs at 3.13 Å and none at 3.21 Å)", "energy_meV_per_magnetic_atom": -55}, {"order": "spins opposed in all of the Co1–Co2 pairs at 2.92 Å, all of the Co3–Co3 pairs at 3.13 Å and none at 3.21 Å", "energy_meV_per_magnetic_atom": -54}, {"order": "spins opposed in all of the Co1–Co2 pairs at 2.92 Å, all of the Co3–Co3 pairs at 3.13 Å and all at 3.21 Å", "energy_meV_per_magnetic_atom": -53}, {"order": "parallel spins", "energy_meV_per_magnetic_atom": 0}]}, "ground_state": {"method": "r²SCAN+U", "program": "dft", "energy_above_hull_meV_per_atom": 7}, "notes_on_the_results": {"notes": ["By their coarse meshes of k-points, the list's energies can be several meV off.", "The crystal's relaxation began in space group P6_3mc with 26 atoms in the primitive cell, and didn't keep that symmetry.", "Spins are opposed in all of the Co1–Co2 pairs at 2.99 Å and in all of the Co1–Co3 pairs at 3.09 Å.", "This is the lowest state found from 59 collinear starts. The list's distances and energies, per Co, are from rougher runs with fewer k-points, on the structure relaxed from parallel spins. With the two compared states relaxed and with the full k-points, this state lies 62 meV per Co below parallel spins. The list leaves out further states, from −48 up.", "The electrons with a U may settle in several states, and this is the lowest that a search found in this cell. The orbitals with a U have less symmetry than the starting structure, and the atoms were free to follow. A run that starts from free atoms' orbitals, with high parallel spins, ends instead in a metal. Before DFT's relaxation, which may have begun from a structure that a learned potential had relaxed, that lies 15 meV per atom above the lowest state that a search of the orbitals finds."]}}